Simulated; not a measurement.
{"step": "HN(CH3)2* → N(CH3)2* + H*", "covered_by": "C*, 12 in the cell, or 8.8 a nm²", "face": "γ-TiAl(110)", "about": "Part of a network of reactions for the thermal atomic layer deposition of TiAl on itself. The slab was cut from the crystal at rev-vdW-DF2's lattice (a = 2.808, c = 4.064 Å), and is 8.4 Å thick, with its lowest 57% of atoms held and Al outermost. Its indices are those of the usual four-atom cell, whose a is √2 times that one. In rev-vdW-DF2 it had the lowest surface energy, by only 1 to 3%, of 8 endings of 5 low-index faces that aren't polar, each in its smallest cell, at chemical potentials midway between those of the film's equilibria with its two neighbouring solids. In rev-vdW-DF2's tests of this slab with Cl, CO and an adatom, a finer k-mesh than the energies' moved an energy of adsorption by up to 0.02 eV (1.3%), a wider cell (where the site was the same) by 0.02 eV (1.4%), and more held layers by 0.09 eV (6.0%), where the percentages are of those energies' mean size. The film is taken to be this form of the crystal, though it may grow in another, or be amorphous. The clean slab has no moment in rev-vdW-DF2, but r²SCAN+rVV10 has a magnetic state that is 5 meV an atom lower, which isn't used.", "method": "Plane-wave PAW DFT in our DFT code. rev-vdW-DF2 made the structures and vibrations, from starts that learned potentials proposed, and r²SCAN+rVV10, optB88-vdW and RPBE are single points on those structures. optB88-vdW is close kin to rev-vdW-DF2, so their agreement shows little. RPBE has no dispersion, so it binds large fragments too weakly, to the slab and to each other. A star marks what is adsorbed. Energies are electronic, with no zero-point energy unless they say so. PET-MAD ran with D3 dispersion. The slab is Al48Ti36, with its lowest 48 atoms held, in a cell of 1.37 nm² by 25 Å, with a dipole correction. Its k-mesh is 2×2 shifted for structures and 3×3 for energies, which are extrapolated from a Gaussian smearing of 0.2 eV. Each energy had a search for lower electronic states. rev-vdW-DF2's also tested for a magnet, and the other methods have spin only where it found one. In a bond or a structure the slab's atoms are marked (s) and the layer's (l), and z is from the slab's highest atom under the layer alone. Atoms count as bonded within 1.22 times the sum of their covalent radii plus 0.1 Å, and hollows of different stacking aren't told apart. Wavenumbers are with the slab held still, so by the reduced mass the stretch of a bond to one of its atoms is too low, by up to about half where that atom is much the lighter. The layer is held still too, so the stretch of a heavy atom's bond to one of its light atoms can be several times too low. The layer's copies are spectators, and whatever the equation names is added to them. Every structure has that same count, which stay whole on the slab but are arranged anew, and its energy is taken against the layer alone, as its own search arranged it, which needn't be the lowest way. What is added can squeeze the spectators into the rest of a small cell, which can cost more than on a wide face at this coverage. Only a metal atom that is added, bare or in a complex, may bond to spectators, and not if one of its ligands is their like. Any other bond to one counts as another species, and so as another step. Whether such a layer would form, or last at a process's temperature, isn't tested here. Each reactant and product is at its lowest found, in a cell of its own with the whole layer.", "the_layer_alone_in_rev-vdW-DF2": {"copies_by_their_bonds": {"C to 2 Al and 4 Ti": 3, "C to 3 Al and 2 Ti": 2, "C to 2 Al and 2 Ti": 2, "C to 4 Al and 2 Ti": 2, "C to 3 Al and 1 Ti": 1, "C to 4 Al and 1 Ti": 1, "C to 3 Al and 4 Ti": 1}, "copies_under_a_slab_atom": 6, "it_rebuilds_the_face": "It moves atoms of the slab by up to about 1.4 Å."}, "search": "The learned potential PET-MAD began 18 scans and 40 guesses with the bonds half made, tried tops in 64 further arrangements of the spectators, and refined the lowest. DFT tried 2 of its lowest paths, and a lower one may exist. Moves between sites, of the spectators too, are taken to be faster than the step.", "known_errors": ["Against 15 barriers of small molecules on Ru, Rh, Ir and NiAl, derived from measurements (three are those of functionals that match molecular beams, one of them RPBE), the mean absolute error was 0.41 eV (46% of the mean size) in rev-vdW-DF2, 0.50 (55%) in r²SCAN+rVV10, 0.35 (39%) in optB88-vdW and 0.16 (18%) in RPBE. On average rev-vdW-DF2 put the 7 from the gas 0.56 eV (77%) too low, the 5 splittings on the surface 0.29 eV (31%) too low and the 3 recombinations 0.28 eV (22%) too high. In rev-vdW-DF2, 29 differences between them of over 0.2 eV (0.87 on average) were 58% off, and 86% had the right sign. So rev-vdW-DF2 missed our pass mark (0.2 eV and 25%, with differences under 50% off and 85% right in sign). RPBE met it. Trends between faces are barely tested. No measured case had a halogen, a precursor or a large ligand, or was on Mo or a silicide.", "That check is of clean faces. Among spectators only two values were checked, water's binding among O on Ru and CO's barrier to burning among O on Rh (with 0.44 of a layer, against the measured 0.5), and the mean absolute error was 0.18 eV (20% of the mean size) in rev-vdW-DF2, 0.33 (37%) in r²SCAN+rVV10, 0.18 (21%) in optB88-vdW and 0.27 (30%) in RPBE. These are too few for a pass.", "A lower arrangement may exist. A fragment that is no step's reactant has seldom had such a start.", "Of 161 random states and tops on covered faces, a search twice as long from another seed found one lower by over 0.1 eV for 29 (18%), by 1.12 eV at most, and only a higher one for 25. It found one for 1 of the 2 that had none.", "In 14 random cases with no spin in the narrower cells, VASP's r²SCAN+rVV10 gave the saddles' heights over their two ends within 0.008 eV of this program's on average (1.0% of their mean size), and 0.04 eV at worst."], "outcome": "The top is a saddle that was converged on DFT's forces, with a negative curvature along its mode. DFT relaxations from its two sides gave the structures before and after it. Those could stop at 0.05 eV/Å, so either may be a shelf and no true minimum.", "top_above_the_reactants_eV": {"covered": {"rev-vdW-DF2": 0.43, "r²SCAN+rVV10": 0.46, "optB88-vdW": 0.41, "RPBE": 0.5, "range": "0.09 eV, 20% of their mean size (0.05 eV without RPBE)"}, "clean": {"rev-vdW-DF2": 1.06, "r²SCAN+rVV10": 1.19, "optB88-vdW": 1.08, "RPBE": 1.25}}, "top_above_the_free_molecule_eV": {"covered": {"rev-vdW-DF2": -1.24, "r²SCAN+rVV10": -1.43, "optB88-vdW": -1.32, "RPBE": -0.5, "range": "0.93 eV, 83% of their mean size (0.19 eV without RPBE)", "signs": "agree"}, "clean": {"rev-vdW-DF2": -0.09, "r²SCAN+rVV10": -0.07, "optB88-vdW": -0.11, "RPBE": 0.69}}, "top_above_the_products_eV": {"covered": {"r²SCAN+rVV10": 1.45, "optB88-vdW": 1.48, "RPBE": 1.24}, "clean": {"rev-vdW-DF2": 1.46, "r²SCAN+rVV10": 1.52, "optB88-vdW": 1.5, "RPBE": 1.32}}, "reaction_energy_eV": {"covered": {"r²SCAN+rVV10": -0.99, "optB88-vdW": -1.07, "RPBE": -0.75, "signs": "agree"}, "clean": {"rev-vdW-DF2": -0.39, "r²SCAN+rVV10": -0.34, "optB88-vdW": -0.42, "RPBE": -0.08}}, "rise_of_the_top_from_the_clean_face_eV": {"rev-vdW-DF2": -1.15, "r²SCAN+rVV10": -1.36, "optB88-vdW": -1.2, "RPBE": -1.19, "range": "0.21 eV, 17% of their mean size (0.21 eV without RPBE)", "signs": "agree"}, "rates": {"about": "By transition-state theory, at kT/h over the highest in free energy of the top and the two sides, with no tunnelling, diffusion or count of equivalent paths. Where two fragments meet, a constant is per site, and is to be multiplied by both coverages. The adsorbate's atoms vibrate harmonically on a rigid slab, with imaginary modes and those under 50 cm⁻¹ raised to that, which understates the entropy of what is loosely bound. They leave out the layer's own vibrations and the entropy of its arrangements.", "°C": [200, 300, 400], "forward": {"rev-vdW-DF2_zero_point_change_to_the_top_eV": -0.21, "rev-vdW-DF2_prefactor_over_the_top_at_300_°C_per_s": "6.0e+12", "log10_rate_constant_per_s": {"rev-vdW-DF2": [10.4, 10.9, 11.2], "r²SCAN+rVV10": [10.1, 10.6, 11.0], "optB88-vdW": [10.6, 11.1, 11.4], "RPBE": [9.7, 10.3, 10.7], "range": [0.9, 0.8, 0.7], "range_without_RPBE": [0.5, 0.5, 0.4]}}, "backward": {"rev-vdW-DF2_zero_point_change_to_the_top_eV": -0.07, "rev-vdW-DF2_prefactor_over_the_top_at_300_°C_per_s": "3.6e+13", "log10_rate_constant_per_s": {"rev-vdW-DF2": [0.0, 2.4, 4.1], "r²SCAN+rVV10": [-1.2, 1.4, 3.3], "optB88-vdW": [-1.5, 1.2, 3.1], "RPBE": [1.0, 3.3, 4.9], "range": [2.5, 2.1, 1.8], "range_without_RPBE": [1.5, 1.2, 1.0]}}, "from_the_gas": {"about": "Of an ideal gas that is trapped at every collision, and then either leaves or takes this step, on 15 sites a nm². It assumes a free way to where the path begins, which may be a ready hole in the layer, so the real chance may be orders of magnitude lower.", "collisions_per_site_and_s_at_10_Pa": [12000.0, 11000.0, 10000.0], "log10_chance_per_collision_if_the_way_in_is_free": {"rev-vdW-DF2": [0.0, 0.0, 0.0], "r²SCAN+rVV10": [0.0, 0.0, 0.0], "optB88-vdW": [0.0, 0.0, 0.0], "RPBE": [0.0, 0.0, -0.1], "range": [0.0, 0.0, 0.1], "range_without_RPBE": [0.0, 0.0, 0.0]}}}, "in_rev-vdW-DF2": {"apart": {"HN(CH3)2*": "N to 1 Al", "N(CH3)2*": "N to 2 Al", "H*": "H to 1 Al and 1 Ti"}, "along_the_path": {"before": {"eV_against_the_top_on_the_structures_mesh": -0.42, "parting_N5–H6_Å": 1.06, "bonded": "N to 1 Al"}, "top": {"eV_against_the_top_on_the_structures_mesh": 0.0, "parting_N5–H6_Å": 1.51, "bonded": "N to 1 Al; H to 1 Al"}, "after": {"eV_against_the_top_on_the_structures_mesh": -0.4, "parting_N5–H6_Å": 2.69, "bonded": "N to 1 Al; H to 1 Al"}}, "at_the_top": {"bonds_to_the_slab_Å": {"N5–Al(s)": [1.88], "H6–Al(s)": [1.78]}, "own_bonds_Å": {"C1–N5": 1.47, "N5–C7": 1.47}, "bader_charge_e": "not given, as its basins were doubtful", "work_function_eV": {"the_layer_alone": 4.43, "with_it": 3.92}, "wavenumbers_cm-1": "893i 70 91 109 180 194 213 243 413 502 862 918 1016 1037 1076 1139 1147 1225 1388 1416 1423 1435 1438 1455 2898 2905 2950 2957 2993 3006", "to_the_nearest_spectators_Å": ["H6–C(l) 3.14", "N5–C(l) 3.37", "N5–C(l) 3.42"], "structure_Å": "C1 0.00 0.00 2.00; H2 -0.53 0.73 2.65; H3 -0.69 -0.33 1.21; H4 0.27 -0.87 2.62; N5 1.18 0.63 1.41; H6 0.59 1.91 0.89; C7 2.12 1.13 2.43; H8 2.50 0.31 3.06; H9 2.97 1.62 1.94; H10 1.61 1.86 3.08; Al(s) 1.87 -0.03 -0.21; Al(s) 0.13 3.38 -0.02; C(l) 0.83 3.16 -1.98; C(l) 3.60 0.76 -0.93; C(l) 0.84 0.22 -1.97"}}, "doubts": ["The barrier to getting through the layer from the gas has no estimate here, and may be what limits this step.", "Some of these results are doubtful; see the notes after them."], "notes_on_the_results": {"doubts": ["HN(CH3)2*, with the layer, moves an atom of the slab by about 1.47 Å, so it doesn't simply lie on the face as that was cut.", "N(CH3)2*, with the layer, moves an atom of the slab by about 1.77 Å, so it doesn't simply lie on the face as that was cut.", "In rev-vdW-DF2 1 of 4 starts of N(CH3)2* didn't stay as they were. The lowest of those moved an atom of the surface by 2.1 Å, 0.11 eV above the given state.", "H*, with the layer, moves an atom of the slab by about 1.45 Å, so it doesn't simply lie on the face as that was cut.", "The top, with the layer, moves an atom of the slab by about 1.43 Å, so it doesn't simply lie on the face as that was cut.", "The top is taken against the reactant's rearranged layer too.", "The layer itself may not last. In rev-vdW-DF2 a structure of it in which one of the slab's atoms left its site lay 0.56 eV lower, and was set aside."]}, "run_times": ["a search for a fragment's layers with the learned potential PET-MAD (102 atoms): 3,092 s on 16 vCPUs (AMD EPYC).", "anneals by molecular dynamics, and relaxations with a learned potential, and not DFT (96 atoms): 104 s on one shared H100.", "relaxations with a learned potential, and not DFT (96 atoms): 2 s on one shared H100.", "rev-vdW-DF2 relaxation of a slab in our DFT code, 5 runs (96 atoms): 68 to 214 s each on 16 vCPUs (AMD EPYC).", "rev-vdW-DF2 single point on a slab in our DFT code, with a search for lower electronic states, 6 runs (96 to 106 atoms): 32 to 800 s each on 16 vCPUs (AMD EPYC, Intel Xeon).", "a search for a fragment's poses with the learned potential PET-MAD (94 atoms): 428 s on 16 vCPUs (AMD EPYC).", "a search for a step's saddles with the learned potential PET-MAD, 2 runs (94 to 106 atoms): 954 to 1,184 s each on 16 vCPUs (AMD EPYC).", "a search for a fragment's poses among spectators with the learned potential PET-MAD (106 atoms): 732 s on 16 vCPUs (Intel Xeon).", "rev-vdW-DF2 search for a saddle and its ends in our DFT code, with the learned potential PET-MAD choosing the steps (106 atoms): 1,537 s on 16 vCPUs (Intel Xeon).", "r²SCAN+rVV10 single point on a slab in our DFT code, with a search for lower electronic states, 3 runs (96 to 106 atoms): 145 to 306 s each on 16 vCPUs (AMD EPYC, Intel Xeon).", "optB88-vdW single point on a slab in our DFT code, with a search for lower electronic states, 3 runs (96 to 106 atoms): 54 to 66 s each on 16 vCPUs (AMD EPYC).", "RPBE single point on a slab in our DFT code, with a search for lower electronic states, 3 runs (96 to 106 atoms): 56 to 66 s each on 16 vCPUs (AMD EPYC, Intel Xeon).", "rev-vdW-DF2 force constants of an adsorbate by finite differences in our DFT code, 2 runs (106 atoms): 512 to 1,214 s each on 16 vCPUs (AMD EPYC, Intel Xeon)."]}